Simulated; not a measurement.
{"formula": "BaAg2SiO4", "space_group": "I222", "property": "effective masses", "method": {"name": "r²SCAN without spin–orbit coupling or phonons, as the bare bands' conductivity masses, averaged over each edge's carriers at 300 K", "program": "The DFT code and BoltzTraP2 26.3.1"}, "notes": ["A carrier's mass is the harmonic mean over directions.", "The distance to the next band is the least at one k-point, among the states within 0.1 eV of the edge.", "Coordinates of k are in the reciprocal axes of the conventional cell.", "The remaining notes are on the crystal's structure and ground state.", "r²SCAN puts Cu's and Ag's filled d levels too high, so such a compound's gap is typically 0.8 to 1.5 eV too narrow, and can close."], "caution": "Some of these results are doubtful; see the notes after them.", "structure": {"cell": {"a": 5.806, "b": 5.865, "c": 6.916}, "sites": [["Ag", "4i", 0, 0, 0.2753], ["Ba", "2b", 0.5, 0, 0], ["Si", "2d", 0, 0.5, 0], ["O", "8k", 0.163, 0.3361, 0.8636]], "relaxed_in": "r²SCAN", "starting_structure": "a calculated one from the Open Quantum Materials Database"}, "values": {"electron_mass_mₑ": 0.38, "electron_masses_by_direction_mₑ": {"along a": 0.32, "along b": 0.38, "along c": 0.46}, "electron_density_of_states_mass_mₑ": 0.38, "effective_density_of_conduction_states_at_300_K_per_cm3": 5.8e+18, "conduction_bottom_at": "Γ", "distance_to_the_next_conduction_band_eV": 2.59, "hole_mass_mₑ": 1.1, "hole_masses_by_direction_mₑ": {"along a": 0.77, "along b": 1.2, "along c": 1.6}, "hole_density_of_states_mass_mₑ": 1.1, "effective_density_of_valence_states_at_300_K_per_cm3": 2.9e+19, "valence_top_at": "zone-boundary point k = (0, 0, 1)", "distance_to_the_next_valence_band_eV": 1.07}, "ground_state": {"method": "r²SCAN", "program": "dft", "energy_above_hull_meV_per_atom": 65, "magnetic_order": "none"}, "notes_on_the_results": {"notes": ["The gap of these bands, 1.05 eV, is well under HSE06's with spin–orbit coupling, 2.04, so their edges may be other states than the real ones, or have other shapes."], "on_the_method": {"known_error": "These bands' gap is far from HSE06's, which our tests don't cover, and a light band's mass can then be off by a factor of two or more."}}, "run_times": {"this_property": ["r²SCAN single point with band energies, 4 runs (8 atoms, 72 k-points): from 13 s (bands at 59 k-points) to 26 s (bands at 185 k-points) on 4 vCPUs (AMD EPYC), summing to 79 s.", "r²SCAN single point with band energies, 2 runs (8 atoms, 72 k-points, bands at 320 k-points): 8 to 16 s each on 16 vCPUs (AMD EPYC).", "BoltzTraP2, band interpolation and Boltzmann transport (8 atoms, 2 bands, 447 irreducible k-points): 31 s on 4 vCPUs (AMD EPYC).", "Together these used 14 vCPU-minutes."]}}